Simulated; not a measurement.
{"formula": "CsThSe2Cl", "space_group": "P2_1/m", "property": "refractive index and optical absorption", "method": {"name": "r²SCAN+rVV10 by independent particles, moved to HSE06's gap, without excitons, local fields, phonons or spin–orbit coupling", "program": "dft", "known_error": "In our tests on 54 crystals with direct gaps over 1.2 eV, it missed the refractive index measured below the gap by 3% on average, while Abbe numbers were about a quarter too high, and absorption near the edge was often only half the measured."}, "notes": ["The onsets share the error of HSE06's gap. In our tests on 150 semiconductors to which it gave 1 to 4 eV, HSE06 missed the measured gap by 0.3 eV on average, and was up to about 1 eV too narrow in ionic ones.", "Coordinates of k are in the reciprocal axes of the conventional cell.", "The remaining notes are on the crystal's structure and ground state.", "The gap in r²SCAN+rVV10 is typically 20 to 30% too narrow, by our tests."], "caution": "Some of these results are doubtful; see the notes after them.", "values": {"refractive_index_at_long_wavelengths": 2.09, "electronic_permittivity": 4.39, "refractive_index_at_589_nm": 2.21, "refractive_index_at_589_nm_by_polarisation": {"at 3° from a": 2.06, "nearly perpendicular to the ab plane": 2.18, "along b": 2.36}, "birefringence_at_long_wavelengths": 0.23, "birefringence_at_589_nm": 0.3, "abbe_number": 13, "onset_of_direct_absorption_at_1_per_μm_eV": 3.39, "onset_above_band_gap_eV": 0.25, "onset_of_direct_absorption_at_10_per_μm_eV": 3.67, "direct_absorption_at_589_nm_per_μm": 0, "efficiency_of_an_ideal_solar_cell_0.5_μm_thick_by_direct_absorption_percent": 1.5}, "structure": {"cell": {"a": 9.536, "b": 4.324, "c": 9.267, "beta": 103.17}, "sites": [["Cs", "2e", 0.2178, 0.25, 0.3153], ["Th", "2e", 0.3521, 0.25, 0.8193], ["Se", "2e", 0.613, 0.25, 0.3692], ["Se", "2e", 0.6631, 0.25, 0.9641], ["Cl", "2e", 0.0642, 0.25, 0.7189]], "relaxed_in": "r²SCAN+rVV10", "starting_structure": "a calculated one from the Alexandria database"}, "ground_state": {"method": "r²SCAN+rVV10", "program": "dft", "energy_above_hull_meV_per_atom": 63, "magnetic_order": "none"}, "notes_on_the_results": {"notes": ["Every transition is moved up by 0.40 eV, which makes the least direct gap 3.25 eV, as in HSE06. The band gap in HSE06 is 3.13 eV, and without phonons nothing is absorbed between the two.", "The transition across r²SCAN+rVV10's least direct gap, at the zone-boundary point k = (0.5, 0, 0), is forbidden or nearly so: its Kane energy 2|p|²/m is under 0.01 eV. The first transition at that point whose mean Kane energy is 1 eV or more lies 0.37 eV higher.", "Some polarisation reaches 1 per μm at 3.36 eV, and at 3.66 eV all of them do, a spread of 0.30 eV. The first polarisation lies at 9° from c and the last nearly perpendicular to the bc plane, 78° apart.", "Up to 10 eV, the mean ε₂, smoothed by 0.1 eV, has peaks of 6.1 at 4.5 eV, 3.9 at 5.9 eV and 5.9 at 7.6 eV.", "Sunlight (AM1.5G) offers 1.2 mA/cm² above the band gap of 3.13 eV, of which a film 500 nm thick on a mirror, with no reflection at its front, absorbs 0.6 by direct transitions. With only the radiative loss of a perfect absorber with that gap, a film's efficiency would be 1.5%.", "Spin–orbit coupling, which is left out, narrows the least direct gap by 0.11 eV, and may move the onsets by as much.", "The remaining notes are on the crystal's structure and ground state.", "The crystal's relaxation moved far from the starting structure."]}, "run_times": {"this_property": ["HSE06 single point with band energies (10 atoms, 30 k-points, bands at 9 k-points): 37 s on 16 vCPUs (Intel Xeon).", "r²SCAN+rVV10 single point with independent-particle optics (10 atoms, 48 k-points, 147 bands, k·p interpolation between the k-points): 2.9 min on 4 vCPUs (Intel Xeon).", "r²SCAN+rVV10 single point with independent-particle optics (10 atoms, 48 k-points, 1 k-point for the optics, 50 empty bands): 75 s on 4 vCPUs (Intel Xeon).", "Together these used 26 vCPU-minutes."]}}